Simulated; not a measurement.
{"formula": "Mo2Fe3Si", "space_group": "P6_3/mmc", "property": "optical response and colour of a metal", "method": {"name": "r²SCAN", "program": "dft", "known_error": "In our tests on 21 metals, its reflectance near 633 nm missed the measured one by 4 percentage points in the median, but by 19 to 28 in copper, TiN and AuAl₂, and in an earlier test by 38 in VN."}, "notes": ["The spectrum is that of independent particles, without local fields or spin–orbit coupling. The free electrons' damping isn't calculated, but taken as 0.1 eV. The transitions between bands are smeared by 0.1 eV, and their lifetimes, which would smooth peaks and dips, are left out.", "A reflectance is a flat surface's at normal incidence, and the colour is that of its mirror reflection in daylight. They and ε are means over polarisations. The film is free-standing and has that mean ε, and the sunlight is AM1.5G. The sphere is far smaller than the wavelength, and a value for a range is a mean over photon energy.", "These are the figures of the magnetic order that is given, and can change much with that order. The plasma energy and colour can be far off if the moments are false.", "The lowest plasmon is taken as the first energy at which ε₁ rises through zero with an ε₂ under 2, or under 5 if that zero is sharp. The strongest peak of energy loss can lie far higher. Over 8 eV ε₁ often grazes zero, so the plasmon can be many eV wide, and another zero could have counted. Its energy hasn't been tested against measurement.", "The remaining notes are on the crystal's structure and ground state.", "r²SCAN puts the magnetic metals Cr, Fe and Co too low in energy beside many of their compounds, so one that has been made can seem unstable, most of all where that element is among its competing phases.", "r²SCAN can give a metal moments that are too large, or that the real one lacks, and can choose the wrong order."], "structure": {"cell": {"a": 4.73, "c": 7.867}, "sites": [["Mo", "4f", "1/3", "2/3", 0.0635], ["Fe", "6h", 0.8302, 0.6604, 0.25], ["Si", "2a", 0, 0, 0]], "relaxed_in": "r²SCAN", "starting_structure": "a calculated one, made by putting other elements into a structure from the Materials Project or the Crystallography Open Database and relaxing it with the learned potential PET-OMat"}, "values": {"unscreened_plasma_energy_of_free_electrons_eV": 3.32, "least_unscreened_plasma_energy_over_polarisations_eV": 2.93, "polarisation_of_plasmon_and_onset": "across c", "lowest_plasmon_eV": 21.63, "interband_onset_eV": null, "reflectance_percent": {"450 nm": 54, "550 nm": 57, "633 nm": 60, "650 nm": 61}, "permittivity_at_633_nm": {"ε1": -0.08, "ε2": 31}, "interband_ε2": {"0.5 eV": 81, "0.75 eV": 55, "1 eV": 42, "1.25 eV": 40, "1.5 eV": 35, "2 eV": 30, "3 eV": 24, "5 eV": 9.8}, "plasmonic_quality_−ε1/ε2_at_633_nm": 0.0, "colour_CIELAB": {"L*": 80, "a*": 2, "b*": 2, "C*": 3}, "sunlight_absorbed_by_an_opaque_piece_percent": 39, "daylight_through_a_10_nm_film_percent": 17, "width_of_hyperbolic_range_eV": 0.0, "absorption_of_a_small_sphere_in_water_um2_per_um3": {"400 to 700 nm": 10, "700 to 1350 nm": 3.6}, "mean_interband_ε2_from_800_to_2500_nm": 48}, "ground_state": {"method": "r²SCAN", "program": "dft", "energy_above_hull_meV_per_atom": 23, "magnetic_order": "ferromagnetic"}, "notes_on_the_results": {"notes": ["The free electrons' plasma energy is 3.32 eV (3.5 across c and 2.9 along c). The plasmon is given for light polarised across c, where the crystal conducts best. That polarisation's ε₁ first rises through zero at 0.86 eV, but with an ε₂ of 48 that is too damped to count as a plasmon. The lowest zero that is sharp, or has little loss, is the plasmon at 21.63 eV.", "For light polarised across c, the ε₂ of the transitions between bands is already over 1 at 0.3 eV, the lowest energy that is looked at, so no onset is given. A clear window, in which it stays under 1 just above the plasmon, is looked for only where the plasmon lies under 5 eV.", "At 633 nm, by axis, ε is −0.60 + 34i across c and 0.97 + 26i along c. Depending on the polarisation, it reflects 62% across c and 57% along c, a contrast of 5 points.", "The absorption of a small sphere of it in water has no strong, clear peak between 0.5 and 5 eV, but rises to 54 μm² per μm³ by 5 eV. The sphere's plasmon needs ε₁ near −3.5 and a small ε₂.", "From 1.95 eV to 2.33 eV, ε₁ is negative for one polarisation and positive for another, and that is the widest of several such stretches. But to count as hyperbolic it has to be larger in size than ε₂ in both, and no such range is 0.05 eV wide. Within that stretch it comes nearest at 2.08 eV, where ε is −1.8 + 29i across c and 1.9 + 24i along c."]}, "run_times": {"this_property": ["r²SCAN single point with independent-particle optics (12 atoms, 968 k-points, 189 bands, k·p interpolation between the k-points, spin-polarised): 1.7 min on 16 vCPUs (AMD EPYC)."]}}